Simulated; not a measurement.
{"formula": "Sc2InIrO8", "space_group": "Cmmm", "property": "phonon spectrum", "method": {"name": "harmonic phonons by finite displacements in r²SCAN", "program": "The DFT code for the forces and phonopy 4.13 for the interpolation, with our own scripts for the force constants and sums", "known_error": "In our tests on crystals that r²SCAN makes magnetic metals, the highest optical frequency at Γ, without any longitudinal shift, was typically 4% from the measured one and at worst 19% (12 crystals), but it gave a stable ferromagnet (hcp Co) a large imaginary mode in two programs."}, "notes": ["The force constants are from frozen waves at 6 distinct wavevectors, on a superlattice that is at least 9 Å across.", "The electrons are smeared by 0.15 eV, which weakens any anomaly that comes from the Fermi surface.", "The sums over the modes are given whether or not the crystal survives to each temperature, and leave out anharmonicity, thermal expansion, the electrons' part and the spins' part.", "The k-points can move a metal's low modes far: in our tests a denser mesh raised one by half in one metal, and made a large imaginary one real in another.", "The spectrum is that of this magnetic state, and weak moments that the real metal lacks could hide an instability.", "An instability that the Fermi surface causes between the calculated wavevectors could be missed, as could a weak one to a uniform strain.", "The Debye temperature is that of a Debye spectrum with the same mean frequency, and can lie far from the usual one, which rests on the sound waves.", "Wavevectors q are in the reciprocal axes of the conventional cell.", "The values leave out spin–orbit coupling.", "The remaining notes are on the crystal's structure and ground state.", "Without a U, r²SCAN can turn an insulating oxide or halide with moments into a metal.", "The magnetic orders were compared without spin–orbit coupling, which is strong on Ir, and can change which is lowest.", "r²SCAN can give a metal moments that are too large, or that the real one lacks, and can choose the wrong order."], "caution": "Some of these results are doubtful; see the notes after them.", "structure": {"cell": {"a": 6.609, "b": 6.791, "c": 6.448}, "sites": [["Sc", "4k", 0, 0, 0.2452], ["In", "2b", 0.5, 0, 0], ["Ir", "2c", 0.5, 0, 0.5], ["O", "4g", 0.1928, 0, 0], ["O", "4h", 0.2137, 0, 0.5], ["O", "8n", 0, 0.3088, 0.2858]], "relaxed_in": "r²SCAN", "starting_structure": "a calculated one from the Alexandria database"}, "values": {"has_imaginary_modes": false, "highest_frequency_cm-1": 784, "optical_frequencies_at_gamma_cm-1": [88, 103, 155, 156, 171, 186, 213, 229, 233, 257, 264, 274, 312, 336, 353, 358, 362, 399, 403, 417, 427, 431, 434, 462, 520, 525, 572, 587, 592, 619, 695, 698, 782], "frequencies_at_zone_boundary_cm-1": {"q = (1, 0, 0)": [54, 68, 89, 99, 110, 157, 158, 166, 180, 215, 222, 225, 231, 259, 267, 286, 341, 353, 364, 364, 395, 407, 426, 430, 440, 447, 458, 511, 564, 572, 618, 626, 637, 651, 685, 747], "q = (1, 0, 1/2)": [63, 88, 91, 107, 165, 166, 171, 177, 192, 199, 209, 220, 225, 233, 287, 307, 329, 343, 364, 366, 384, 388, 433, 443, 445, 451, 462, 472, 578, 587, 597, 616, 643, 644, 708, 734], "q = (0, 0, 1/2)": [66, 73, 82, 100, 139, 156, 158, 167, 185, 197, 228, 243, 243, 255, 291, 317, 335, 347, 348, 355, 399, 411, 418, 422, 435, 442, 487, 490, 527, 581, 583, 597, 612, 692, 736, 758], "q = (1/2, 1/2, 0)": [83, 86, 123, 148, 149, 150, 152, 178, 190, 197, 225, 234, 244, 248, 261, 302, 311, 320, 363, 380, 394, 395, 423, 425, 428, 443, 483, 490, 535, 603, 614, 627, 643, 668, 683, 769], "q = (1/2, 1/2, 1/2)": [85, 114, 129, 143, 148, 164, 166, 173, 201, 202, 228, 239, 240, 241, 245, 314, 320, 328, 338, 353, 376, 405, 411, 415, 437, 455, 481, 484, 551, 596, 602, 633, 660, 664, 724, 732]}, "dispersion_cm-1": {"(ζ, 0, 0)": {"ζ = 0": [0, 0, 0, 88, 103, 155, 156, 171, 186, 213, 229, 233, 257, 264, 274, 312, 336, 353, 358, 362, 399, 403, 417, 427, 431, 434, 462, 520, 525, 572, 587, 592, 619, 695, 698, 782], "ζ = 1/2*": [69, 77, 95, 135, 144, 161, 168, 180, 181, 191, 222, 239, 244, 254, 262, 298, 342, 348, 356, 375, 385, 391, 423, 427, 431, 436, 470, 511, 534, 553, 602, 617, 641, 694, 696, 780], "ζ = 1": [54, 68, 89, 99, 110, 157, 158, 166, 180, 215, 222, 225, 231, 259, 267, 286, 341, 353, 364, 364, 395, 407, 426, 430, 440, 447, 458, 511, 564, 572, 618, 626, 637, 651, 685, 747]}, "(0, ζ, 0)": {"ζ = 0": [0, 0, 0, 88, 103, 155, 156, 171, 186, 213, 229, 233, 257, 264, 274, 312, 336, 353, 358, 362, 399, 403, 417, 427, 431, 434, 462, 520, 525, 572, 587, 592, 619, 695, 698, 782], "ζ = 1/2*": [18, 72, 84, 134, 136, 142, 153, 175, 176, 201, 210, 237, 249, 253, 272, 303, 306, 340, 360, 365, 409, 410, 417, 427, 434, 447, 467, 503, 569, 592, 615, 622, 622, 646, 691, 750], "ζ = 1": [54, 68, 89, 99, 110, 157, 158, 166, 180, 215, 222, 225, 231, 259, 267, 286, 341, 353, 364, 364, 395, 407, 426, 430, 440, 447, 458, 511, 564, 572, 618, 626, 637, 651, 685, 747]}, "(0, 0, ζ)": {"ζ = 0": [0, 0, 0, 88, 103, 155, 156, 171, 186, 213, 229, 233, 257, 264, 274, 312, 336, 353, 358, 362, 399, 403, 417, 427, 431, 434, 462, 520, 525, 572, 587, 592, 619, 695, 698, 782], "ζ = 1/4*": [39, 47, 84, 93, 117, 129, 169, 178, 188, 212, 220, 230, 249, 261, 284, 325, 341, 343, 351, 356, 401, 414, 416, 425, 428, 435, 472, 510, 523, 577, 587, 592, 616, 693, 715, 773], "ζ = 1/2": [66, 73, 82, 100, 139, 156, 158, 167, 185, 197, 228, 243, 243, 255, 291, 317, 335, 347, 348, 355, 399, 411, 418, 422, 435, 442, 487, 490, 527, 581, 583, 597, 612, 692, 736, 758]}}, "density_of_states": {"bin_width_cm-1": 40, "percent_of_modes": [0, 3, 6, 7, 9, 9, 6, 4, 9, 6, 10, 6, 3, 2, 4, 6, 3, 3, 2, 1]}, "mean_frequency_cm-1": 359, "mean_frequency_by_element_cm-1": {"Sc": 255, "In": 157, "Ir": 213, "O": 428}, "debye_temperature_of_the_mean_frequency_K": 688, "widest_gap_cm-1": 0, "zero_point_energy_meV_per_atom": 66.7, "vibrational_free_energy_meV_per_atom": {"50 K": 67, "100 K": 65, "200 K": 57, "298 K": 41, "600 K": -44, "1000 K": -212}, "vibrational_entropy_J_per_K_mol_atoms": {"50 K": 1.1, "100 K": 4.4, "200 K": 12.1, "298 K": 18.9, "600 K": 33.9, "1000 K": 46.1}, "isochoric_heat_capacity_J_per_K_mol_atoms": {"50 K": 2.5, "100 K": 7.5, "200 K": 15.0, "298 K": 19.1, "600 K": 23.1, "1000 K": 24.3}, "isochoric_specific_heat_at_298_K_J_per_g_K": 0.436, "mean_on_site_force_constant_N_per_m": {"Sc": 202, "In": 246, "Ir": 801, "O": 202}, "rms_displacement_along_one_axis_at_298_K_Å": null, "rms_displacement_along_one_axis_at_0_K_Å": null, "rms_displacement_by_axis_at_298_K_Å": null}, "ground_state": {"method": "r²SCAN", "program": "dft", "energy_above_hull_meV_per_atom": 93, "magnetic_order": "ferromagnetic", "kind_of_order_is_decided_in_this_method": false}, "notes_on_the_results": {"notes": ["No mode is imaginary at the wavevectors that were calculated. Between them the interpolation dips to 16i cm⁻¹ in a few modes, which is probably its own error. Calculated directly at q = (0, 1/3, 0), where it gave 16i, the lowest mode is 31 cm⁻¹.", "The zone's boundary is listed only where a wave doubles the cell. The softest mode there has 33% of its kinetic energy on Ir, 31% on In, 21% on Sc and 16% on O, and moves the atoms mostly along a.", "The spectrum has no gap wider than 6 cm⁻¹.", "The displacements are unsettled and may be far off, and the sums at 50 to 200 K are less sure than the rest, since they rest on the longest waves, which the interpolation makes too soft.", "It's calculated as a metal, without LO–TO splitting, so if the real crystal has a gap, the top of each band of modes may be too low.", "The forces are those of its calculated ferromagnetic order at 0 K.", "The dispersion's lines are in the reciprocal axes of the conventional cell, and run from Γ up to the wave that doubles the primitive cell. A point with * is interpolated, which is least sure for the lowest branches, and can make a real mode imaginary. On a superlattice under 10 Å across, a low mode with * can be off by half or more, as one was in our test of HfVGe. Here the interpolation may well make the lowest modes too soft.", "The remaining notes are on the crystal's structure and ground state.", "The magnetic order is undecided, since the lowest states are too close to rank with confidence.", "Spin–orbit coupling takes the ground state's density of states at the Fermi level from 0.16 to 0.22 per eV per atom."]}, "run_times": {"this_property": ["r²SCAN single point, 62 runs (spin-polarised): from 18 s (12 atoms, 512 k-points) to 6.1 min (72 atoms, 100 k-points) on 16 vCPUs, summing to 95 min.", "phonopy, phonon spectrum and thermal properties from given force constants (12 atoms): 2 s on 4 vCPUs (AMD EPYC).", "phonopy, phonon density of states from given force constants (12 atoms): 1 s on 4 vCPUs (AMD EPYC).", "phonopy, phonon dispersion from given force constants (12 atoms): 1 s on 4 vCPUs (AMD EPYC).", "Together these used 25 vCPU-hours."]}}